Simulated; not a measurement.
{"formula": "BaMg(CO3)2", "space_group": "R-3m", "property": "lattice thermal conductivity", "of": {"temperature_K": 300}, "method": {"name": "harmonic phonons by finite displacements in r²SCAN", "program": "Our DFT code for the forces and phonopy 4.13 for the interpolation, with our own scripts for the force constants and sums", "known_error": "In our tests of r²SCAN, 11 of 136 crystals with a measured structure had an imaginary mode, and in 7 crystals whose lowest mode was at 20i to 73i cm⁻¹, VASP's lay within 9 cm⁻¹ of it."}, "notes": ["Wavevectors q are in the reciprocal axes of the conventional cell.", "The remaining notes are on the crystal's structure and ground state.", "The gap in r²SCAN is typically 20 to 30% too narrow, by our tests."], "caution": "Some of these results are doubtful; see the notes after them.", "values": {"conductivity_W_per_m_K": null}, "structure": {"cell": {"a": 5.034, "c": 16.578}, "sites": [["Ba", "3a", 0, 0, 0], ["Mg", "3b", 0, 0, 0.5], ["C", "6c", 0, 0, 0.2404], ["O", "18h", 0.1471, 0.8529, 0.2426]], "relaxed_in": "r²SCAN", "starting_structure": "a calculated one from the Materials Project"}, "ground_state": {"method": "r²SCAN", "program": "our DFT code", "energy_above_hull_meV_per_atom": 2, "magnetic_order": "none"}, "notes_on_the_results": {"notes": ["No conductivity was calculated, since the Boltzmann equation needs every phonon to be real.", "There are imaginary modes at 3 of the 8 wavevectors that were calculated. The lowest calculated mode is 69i cm⁻¹ at q = (0, 0, 3/2). It has 100% of its kinetic energy on O, and moves the atoms mostly perpendicular to c. O moves furthest. So the crystal would distort at 0 K, unless zero-point motion prevents it. Heat can make such a structure stable, which harmonic phonons can't show."]}, "run_times": {"this_property": ["Our DFT code, r²SCAN single point, 11 runs (10 atoms, 128 k-points): 9 to 17 s each on 4 vCPUs (AMD EPYC), summing to 2.7 min.", "Our DFT code, r²SCAN single point, 58 runs: from 6 s (20 atoms, 64 k-points) to 19 s (40 atoms, 32 k-points) on 16 vCPUs (AMD EPYC), summing to 13 min.", "Our DFT code, r²SCAN DFPT permittivity and Born charges with their ground state (10 atoms, 108 k-points, further k-points of its own for the field's response): 6 s on 16 vCPUs (AMD EPYC).", "phonopy, phonon spectrum and thermal properties from given force constants (10 atoms): 3 s on 4 vCPUs (Intel Xeon).", "phonopy, phonon density of states from given force constants (10 atoms): 3 s on 4 vCPUs (Intel Xeon).", "Together these used 3.6 vCPU-hours."]}}